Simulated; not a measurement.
{"formula": "GaAl3N4", "space_group": "Pm", "property": "phonon spectrum", "method": {"name": "harmonic phonons by finite displacements in r²SCAN", "program": "The DFT code for the forces and phonopy 4.13 for the interpolation, with our own scripts for the force constants and sums", "known_error": "In our tests of r²SCAN on insulators without moments, the highest optical frequency at Γ, without any longitudinal shift, was typically 1.3% from the measured one (91 crystals) and the entropy at 298 K 1.2% (62), with nine in ten within about 6 and 4%, but one soft polar mode was 30% too low."}, "notes": ["The force constants are from frozen waves at 10 distinct wavevectors, on a superlattice that is at least 10 Å across.", "The LO–TO splitting is from Born charges and ε∞ found by perturbation theory with r²SCAN.", "The optical frequencies at Γ are without the shift of the longitudinal modes.", "The sums over the modes are given whether or not the crystal survives to each temperature, and leave out anharmonicity and thermal expansion.", "An instability between the calculated wavevectors could be missed, as could a weak one to a uniform strain.", "The Debye temperature is that of a Debye spectrum with the same mean frequency, and can lie far from the usual one, which rests on the sound waves.", "The dispersion's lines are in the reciprocal axes of the conventional cell, and run from Γ up to the wave that doubles the primitive cell. A point with * is interpolated, which is least sure for the lowest branches, and can make a real mode imaginary. At ζ = 0 the longitudinal modes have their shift for that direction.", "Wavevectors q are in the reciprocal axes of the conventional cell.", "The remaining notes are on the crystal's structure and ground state.", "The gap in r²SCAN is typically 20 to 30% too narrow, by our tests."], "values": {"has_imaginary_modes": false, "highest_frequency_cm-1": 884, "optical_frequencies_at_gamma_cm-1": [181, 208, 235, 254, 324, 366, 428, 504, 526, 592, 606, 614, 644, 652, 659, 663, 680, 685, 726, 730, 749], "highest_longitudinal_frequency_at_gamma_cm-1": 884, "frequencies_at_zone_boundary_cm-1": {"q = (0, 0, 1/2)": [128, 142, 168, 181, 230, 255, 305, 320, 361, 377, 432, 505, 594, 599, 626, 652, 664, 668, 679, 683, 716, 724, 823, 855], "q = (1/2, 0, 0)": [132, 135, 174, 174, 205, 254, 268, 303, 326, 353, 476, 556, 593, 625, 646, 650, 656, 665, 676, 682, 728, 730, 799, 833], "q = (1/2, 0, 1/2)": [160, 200, 208, 248, 249, 256, 275, 283, 369, 390, 421, 427, 595, 617, 650, 650, 665, 665, 676, 679, 765, 792, 802, 815], "q = (0, 1/2, 1/2)": [171, 205, 208, 300, 302, 314, 368, 395, 431, 482, 514, 516, 603, 623, 638, 650, 665, 670, 674, 693, 718, 727, 740, 755], "q = (1/2, 1/2, 0)": [180, 210, 221, 269, 290, 332, 375, 378, 435, 491, 521, 526, 588, 635, 638, 649, 668, 685, 693, 700, 720, 737, 741, 750], "q = (1/2, 1/2, 1/2)": [185, 192, 217, 282, 284, 289, 302, 304, 464, 524, 544, 572, 605, 641, 652, 660, 662, 673, 674, 692, 716, 728, 730, 739], "q = (0, 1/2, 0)": [204, 216, 268, 300, 335, 362, 372, 408, 418, 439, 473, 492, 608, 637, 640, 661, 668, 677, 692, 695, 699, 716, 757, 766]}, "dispersion_cm-1": {"(ζ, 0, 0)": {"ζ = 0": [0, 0, 0, 181, 208, 235, 255, 324, 367, 428, 506, 528, 592, 613, 638, 652, 659, 663, 680, 684, 726, 729, 745, 868], "ζ = 1/8*": [42, 42, 84, 183, 205, 236, 250, 322, 348, 441, 493, 531, 592, 615, 638, 651, 659, 663, 679, 683, 728, 736, 745, 865], "ζ = 1/4*": [82, 83, 159, 185, 197, 240, 245, 315, 316, 451, 464, 542, 593, 619, 640, 651, 659, 664, 678, 682, 729, 736, 761, 856], "ζ = 3/8*": [116, 118, 180, 183, 200, 249, 269, 289, 308, 402, 472, 552, 593, 623, 644, 650, 657, 665, 677, 682, 729, 732, 785, 843], "ζ = 1/2": [132, 135, 174, 174, 205, 254, 268, 303, 326, 353, 476, 556, 593, 625, 646, 650, 656, 665, 676, 682, 728, 730, 799, 833]}, "(0, ζ, 0)": {"ζ = 0": [0, 0, 0, 181, 208, 235, 254, 324, 366, 428, 504, 526, 605, 606, 614, 644, 659, 661, 668, 685, 726, 730, 749, 880], "ζ = 1/8*": [72, 77, 124, 218, 224, 260, 279, 354, 367, 421, 495, 514, 606, 615, 627, 643, 658, 665, 677, 686, 722, 727, 745, 873], "ζ = 1/4*": [138, 148, 209, 262, 275, 301, 353, 365, 411, 415, 474, 487, 609, 619, 642, 659, 661, 665, 689, 694, 711, 723, 737, 849], "ζ = 3/8*": [186, 198, 252, 293, 309, 359, 366, 397, 423, 434, 471, 477, 610, 628, 642, 664, 666, 676, 692, 694, 704, 720, 733, 809], "ζ = 1/2": [204, 216, 268, 300, 335, 362, 372, 408, 418, 439, 473, 492, 608, 637, 640, 661, 668, 677, 692, 695, 699, 716, 757, 766]}, "(0, 0, ζ)": {"ζ = 0": [0, 0, 0, 181, 209, 235, 254, 324, 366, 430, 504, 526, 592, 606, 621, 644, 652, 663, 680, 681, 725, 730, 747, 884], "ζ = 1/8*": [38, 43, 78, 181, 222, 237, 247, 322, 367, 424, 497, 523, 593, 605, 624, 645, 652, 663, 680, 680, 721, 728, 762, 882], "ζ = 1/4*": [80, 82, 148, 180, 228, 242, 257, 316, 368, 408, 475, 516, 593, 602, 626, 651, 653, 663, 679, 680, 719, 725, 786, 874], "ζ = 3/8*": [113, 118, 174, 196, 210, 251, 299, 309, 361, 391, 446, 508, 594, 600, 626, 651, 663, 663, 679, 681, 717, 724, 810, 863], "ζ = 1/2": [128, 142, 168, 181, 230, 255, 305, 320, 361, 377, 432, 505, 594, 599, 626, 652, 664, 668, 679, 683, 716, 724, 823, 855]}}, "density_of_states": {"bin_width_cm-1": 50, "percent_of_modes": [0, 0, 2, 7, 6, 8, 7, 5, 5, 5, 4, 2, 11, 20, 9, 5, 3, 1]}, "mean_frequency_cm-1": 503, "mean_frequency_by_element_cm-1": {"Ga": 246, "Al": 435, "N": 619}, "debye_temperature_of_the_mean_frequency_K": 966, "widest_gap_cm-1": 16, "branch_groups": [{"branches": 12, "range_cm-1": [0, 572], "kinetic_energy_percent": {"Al": 58, "Ga": 24, "N": 19}}, {"branches": 12, "range_cm-1": [588, 884], "kinetic_energy_percent": {"N": 81, "Al": 17}}], "zero_point_energy_meV_per_atom": 93.6, "vibrational_free_energy_meV_per_atom": {"50 K": 94, "100 K": 93, "200 K": 89, "298 K": 80, "600 K": 23, "1000 K": -106}, "vibrational_entropy_J_per_K_mol_atoms": {"50 K": 0.2, "100 K": 1.6, "200 K": 6.2, "298 K": 11.4, "600 K": 24.7, "1000 K": 36.4}, "isochoric_heat_capacity_J_per_K_mol_atoms": {"50 K": 0.7, "100 K": 3.7, "200 K": 10.4, "298 K": 15.5, "600 K": 21.8, "1000 K": 23.7}, "isochoric_specific_heat_at_298_K_J_per_g_K": 0.601, "mean_on_site_force_constant_N_per_m": {"Ga": 317, "Al": 347, "N": 338}, "rms_displacement_along_one_axis_at_298_K_Å": {"Ga": 0.056, "Al": 0.056, "N": 0.059}, "rms_displacement_along_one_axis_at_0_K_Å": {"Ga": 0.034, "Al": 0.042, "N": 0.048}, "rms_displacement_by_axis_at_298_K_Å": {"Ga": {"a": 0.057, "b": 0.055, "c": 0.055}, "Al": {"a": 0.057, "b": 0.055, "c": 0.055}, "N": {"a": 0.06, "b": 0.059, "c": 0.058}}}, "structure": {"cell": {"a": 5.038, "b": 3.125, "c": 5.411, "beta": 90.04}, "sites": [["Ga", "1a", 0, 0, 0], ["Al", "1a", 0.4985, 0, 0.3346], ["Al", "1b", 0.4988, 0.5, 0.8313], ["Al", "1b", 0.9992, 0.5, 0.4989], ["N", "1a", 0.3888, 0, 0.9999], ["N", "1a", 0.8761, 0, 0.3403], ["N", "1b", 0.3768, 0.5, 0.4991], ["N", "1b", 0.8741, 0.5, 0.8255]], "relaxed_in": "r²SCAN", "starting_structure": "a calculated one from the Materials Project"}, "ground_state": {"method": "r²SCAN", "program": "dft", "energy_above_hull_meV_per_atom": 4, "magnetic_order": "none"}, "notes_on_the_results": {"notes": ["The zone's boundary is listed only where a wave doubles the cell. The softest mode there has 73% of its kinetic energy on Ga, 16% on N and 11% on Al, and moves the atoms mostly along b. Ga moves furthest."]}, "run_times": {"this_property": ["r²SCAN single point, 129 runs: from 7 s (8 atoms, 128 k-points) to 17 s (16 atoms, 64 k-points) on 4 vCPUs (AMD EPYC), summing to 26 min.", "r²SCAN single point, 48 runs (32 atoms, 32 k-points): 7 to 12 s each on 16 vCPUs, summing to 6.9 min.", "r²SCAN DFPT permittivity and Born charges with their ground state (8 atoms, 108 k-points, further k-points of its own for the field's response): 5 s on 16 vCPUs (AMD EPYC).", "phonopy, phonon spectrum and thermal properties from given force constants (8 atoms): 3 s on 4 vCPUs (Intel Xeon).", "phonopy, phonon density of states from given force constants (8 atoms): 2 s on 4 vCPUs (AMD EPYC).", "phonopy, phonon dispersion from given force constants (8 atoms): 1 s on 4 vCPUs (AMD EPYC).", "Together these used 3.6 vCPU-hours."]}}